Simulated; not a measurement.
{"formula": "Ba3Pd4In7", "space_group": "C2/m", "property": "orbital make-up of the electronic states", "method": {"name": "r²SCAN, with Löwdin's projections of the states", "program": "our DFT code", "known_error": "In our tests on 61 crystals, our DFT code and VASP agreed within 0.05 eV on a centre and 1 point on a share nine times in ten, but another choice of orbitals often changes a share by 10 to 60% of itself, and typically moves a centre by 0.1 eV, or by 0.3 for an early metal's d and 0.7 for a metal's p."}, "notes": ["Our DFT code projects the states on free atoms' orbitals, made orthogonal by Löwdin's method, and our own script averages over energy, so counts and shares are approximate.", "A shell's centre is the mean energy of the middle 80% of its filled states, over all its element's atoms, and its marks are the means around their 10% and 90% points. Its count includes its share of the bonds, so a formally empty shell has one too.", "Energies are from the Fermi level, and states are counted down to −12 eV, or −17 for Ba 5p, In 5s and In 5p. A shell may have gaps between its marks, so its centre is a mean and needn't be a level. Weight in a distant band can pull a mark far out, and the centre too.", "Densities of states are of both spins, and are converged to about 5%, except beside narrow peaks and in dips. Those at the Fermi level are averaged over about 0.1 eV, so beside a steep edge they take in its tail.", "The rest of the states lies in shells that aren't named, such as most elements' outer s, or in no orbital, as between the atoms. Most metals' empty p shells aren't projected on, so their neighbours' counts and shares take in part of that weight.", "The empty d shell of Ba is projected on for the shares, and not for the counts.", "The d shell of Ba is wide enough to take in part of the neighbours' states, so its weight at the Fermi level can be too high.", "These states are calculated without spin–orbit coupling, which would split Ba 5p and In 5p."], "structure": {"cell": {"a": 17.314, "b": 4.698, "c": 10.383, "beta": 122.83}, "sites": [["Ba", "2a", 0, 0, 0], ["Ba", "4i", 0.3068, 0, 0.2996], ["Pd", "4i", 0.1187, 0, 0.8422], ["Pd", "4i", 0.3386, 0, 0.7128], ["In", "2c", 0, 0, 0.5], ["In", "4i", 0.1573, 0, 0.4267], ["In", "4i", 0.3198, 0, 0.9742], ["In", "4i", 0.4963, 0, 0.7108]], "relaxed_in": "r²SCAN", "starting_structure": "a calculated one from the Alexandria database"}, "values": {"filled_shells": {"Ba 5p": {"electrons_per_atom": 5.9, "centre_eV": -13.52, "lower_mark_eV": -13.8, "upper_mark_eV": -12.4}, "Pd 4d": {"electrons_per_atom": 9.4, "centre_eV": -2.8, "lower_mark_eV": -3.7, "upper_mark_eV": -1.9}, "In 5s": {"electrons_per_atom": 1.3, "centre_eV": -5.27, "lower_mark_eV": -7.5, "upper_mark_eV": -1.4}, "In 5p": {"electrons_per_atom": 2.2, "centre_eV": -2.49, "lower_mark_eV": -7.3, "upper_mark_eV": -0.3}}, "states_at_the_fermi_level_per_eV_per_atom": 0.44, "mean_states_per_eV_per_atom_in_ranges_from_the_fermi_level": {"−1.5 to 0 eV": 0.48, "−0.3 to 0 eV": 0.49, "0 to 0.3 eV": 0.4, "0 to 1.5 eV": 0.45}, "shares_at_the_fermi_level_percent": {"In 5p": 55, "Ba 5d": 21, "Pd 4d": 12, "In 5s": 5, "the rest": 7}, "states_at_the_fermi_level_per_eV_per_atom_of_its_element": {"Ba 5d": 0.44, "Pd 4d": 0.19, "In 5s": 0.047, "In 5p": 0.48}}, "ground_state": {"method": "r²SCAN", "program": "our DFT code", "energy_above_hull_meV_per_atom": 54, "magnetic_order": "none"}, "notes_on_the_results": {"notes": ["Within 1.5 eV of the Fermi level the density of states, per eV and atom and averaged over about 0.1 eV, is highest (0.63) at −0.50 eV. Within 1.5 eV of the Fermi level it is lowest (0.39) at −1.30 eV."]}, "run_times": {"this_property": ["Our DFT code, r²SCAN single point with density of states, 2 runs (14 atoms, 8×8×8 k-mesh, 15×15×15 k-mesh for the density of states): 13 to 20 min each on 16 vCPUs (AMD EPYC).", "Of these, the runs added for the analysis of the shells (methods run: r²SCAN) used 3.4 vCPU-hours.", "Of these, the runs added for the analysis of the Fermi level (methods run: r²SCAN) used 5.3 vCPU-hours.", "A calculation may also rest on runs that weren't added for it."]}}